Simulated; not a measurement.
{"formula": "Sc2Pd8Au", "space_group": "C2/m", "property": "electric field gradients and quadrupole couplings", "method": {"name": "r²SCAN", "program": "our DFT code", "known_error": "These runs use's own PAW data, which differ from the ground state's."}, "notes": ["The gradients are for atoms at rest. Vzz is the tensor's principal value of largest size. A coupling is the size of eQVzz/h, for the isotope's tabulated quadrupole moment Q (Stone, IAEA, INDC(NDS)-0833, 2021). A site's number counts its element's sites in the structure's order.", "Spin–orbit coupling is left out, which can move the gradients at and beside Au. In our tests it moved some heavy elements' by next to nothing, and Bi's in Bi₂Se₃ by over half."], "caution": "Some of these results are doubtful; see the notes after them.", "structure": {"cell": {"a": 14.195, "b": 4.061, "c": 6.358, "beta": 107.12}, "sites": [["Sc", "4i", 0.2819, 0, 0.3358], ["Pd", "4i", 0.0961, 0, 0.4532], ["Pd", "4i", 0.1767, 0, 0.9075], ["Pd", "4i", 0.3544, 0, 0.8024], ["Pd", "4i", 0.4584, 0, 0.2755], ["Au", "2a", 0, 0, 0]], "relaxed_in": "r²SCAN", "starting_structure": "a calculated one from the Alexandria database"}, "values": {"sites": {"Sc": {"Vzz_1e21_V_per_m2": 0.86, "asymmetry": 0.39, "isotope": "45Sc", "quadrupole_coupling_size_MHz": 4.58, "highest_NQR_line_MHz": 0.966}, "Pd1": {"Vzz_1e21_V_per_m2": 4.9, "asymmetry": 0.65, "isotope": "105Pd", "quadrupole_coupling_size_MHz": 78.2, "highest_NQR_line_MHz": 21.9}, "Pd2": {"Vzz_1e21_V_per_m2": 4.8, "asymmetry": 0.99, "isotope": "105Pd", "quadrupole_coupling_size_MHz": 76.6, "highest_NQR_line_MHz": 20.3}, "Pd3": {"Vzz_1e21_V_per_m2": 5.27, "asymmetry": 0.87, "isotope": "105Pd", "quadrupole_coupling_size_MHz": 84.0, "highest_NQR_line_MHz": 22.7}, "Pd4": {"Vzz_1e21_V_per_m2": 5.72, "asymmetry": 0.08, "isotope": "105Pd", "quadrupole_coupling_size_MHz": 91.2, "highest_NQR_line_MHz": 27.3}, "Au": {"Vzz_1e21_V_per_m2": -3.78, "asymmetry": 0.93, "Vzz_axis": "at 24° to its shortest bond (to Pd)", "isotope": "197Au", "quadrupole_coupling_size_MHz": 50.0, "highest_NQR_line_MHz": 28.4}}}, "ground_state": {"method": "r²SCAN", "program": "our DFT code", "energy_above_hull_meV_per_atom": 87, "magnetic_order": "none"}, "notes_on_the_results": {"notes": ["At Au, a coarser mesh of k-points changes the gradient by 5%.", "By Löwdin's projections in our DFT code, Au's d orbitals hold 9.71 electrons, and dxy + dx²−y² − (dxz + dyz)/2 − dz² is +0.03, with z along the axis of Vzz. These counts move charge from anions to cations, so they compare only between sites with like neighbours, and to about 0.03 electron. A positive imbalance makes Vzz more positive, but uneven p orbitals, which aren't counted, often outweigh it.", "The gradient at Pd1, Pd2, Pd3 and Pd4 is what is left of large parts that cancel. In our repeats of gradients over 0.3 × 10²¹ V/m² that passed our other checks, our DFT code's and VASP's sizes differed by over a quarter at 3 of 36 sites of Pd.", "The gradient at Au is less sure than the known error says. Those of linear gold(I) were 11 to 38% too small, and those of square-planar gold(III) up to 1.9 mm/s off, most of all where the measured one is near zero.", "At Sc, Pd1, Pd2, Pd3 and Pd4, a coarser mesh of k-points may change the gradient by up to a quarter, or by 0.04 × 10²¹ V/m² where it is small.", "Where the asymmetry is near 1, Vzz's sign and axis say little."]}, "run_times": {"this_property": ["Our DFT code, r²SCAN single point with electric field gradients (11 atoms, 1,250 k-points): 31 s on 16 vCPUs (Intel Xeon).", "Our DFT code, r²SCAN single point with electric field gradients on a coarser k-mesh as a check (11 atoms, 540 k-points): 24 s on 4 vCPUs (AMD EPYC).", "Our DFT code, r²SCAN single point (11 atoms, 540 k-points): 13 s on 16 vCPUs (AMD EPYC).", "Together these used 13 vCPU-minutes."]}}